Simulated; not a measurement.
{"formula": "YB5O9", "space_group": "P2_1/c", "property": "electric field gradients and quadrupole couplings", "method": {"name": "r²SCAN", "program": "dft", "known_error": "In our tests on 74 crystals, 83 quadrupole couplings of various elements lay typically 10% from the measured ones, and within 25% four times in five, though small ones can be far off."}, "notes": ["The gradients are for atoms at rest. Vzz is the tensor's principal value of largest size. A coupling is the size of eQVzz/h, for the isotope's tabulated quadrupole moment Q (Stone, IAEA, INDC(NDS)-0833, 2021). A site's number counts its element's sites in the structure's order.", "The remaining notes are on the crystal's structure and ground state.", "The gap in r²SCAN is typically 20 to 30% too narrow, by our tests."], "caution": "Some of these results are doubtful; see the notes after them.", "values": {"sites": {"Y": {"Vzz_1e21_V_per_m2": -5.44, "asymmetry": 0.75}, "B1": {"Vzz_1e21_V_per_m2": -0.29, "asymmetry": 0.88, "Vzz_axis": "at 53° to its shortest bond (to O)", "isotope": "11B", "quadrupole_coupling_size_MHz": 0.285, "highest_NQR_line_MHz": 0.16}, "B2": {"Vzz_1e21_V_per_m2": 2.47, "asymmetry": 0.3, "Vzz_axis": "at 89° to its shortest bond (to O)", "isotope": "11B", "quadrupole_coupling_size_MHz": 2.43, "highest_NQR_line_MHz": 1.23}, "B3": {"Vzz_1e21_V_per_m2": 2.55, "asymmetry": 0.07, "Vzz_axis": "at 88° to its shortest bond (to O)", "isotope": "11B", "quadrupole_coupling_size_MHz": 2.5, "highest_NQR_line_MHz": 1.25}, "B4": {"Vzz_1e21_V_per_m2": 0.34, "asymmetry": 0.98, "isotope": "11B", "quadrupole_coupling_size_MHz": 0.334, "highest_NQR_line_MHz": 0.192}, "B5": {"Vzz_1e21_V_per_m2": 2.97, "asymmetry": 0.07, "Vzz_axis": "at 82° to its shortest bond (to O)", "isotope": "11B", "quadrupole_coupling_size_MHz": 2.91, "highest_NQR_line_MHz": 1.46}, "O1": {"Vzz_1e21_V_per_m2": -9.47, "asymmetry": 0.7, "isotope": "17O", "quadrupole_coupling_size_MHz": 5.86, "highest_NQR_line_MHz": 1.63}, "O2": {"Vzz_1e21_V_per_m2": 7.49, "asymmetry": 0.73, "isotope": "17O", "quadrupole_coupling_size_MHz": 4.64, "highest_NQR_line_MHz": 1.28}, "O3": {"Vzz_1e21_V_per_m2": 9.63, "asymmetry": 0.21, "isotope": "17O", "quadrupole_coupling_size_MHz": 5.96, "highest_NQR_line_MHz": 1.77}, "O4": {"Vzz_1e21_V_per_m2": 8.27, "asymmetry": 0.26, "isotope": "17O", "quadrupole_coupling_size_MHz": 5.12, "highest_NQR_line_MHz": 1.51}, "O5": {"Vzz_1e21_V_per_m2": -6.0, "asymmetry": 0.52, "isotope": "17O", "quadrupole_coupling_size_MHz": 3.72, "highest_NQR_line_MHz": 1.06}, "O6": {"Vzz_1e21_V_per_m2": 9.61, "asymmetry": 0.38, "isotope": "17O", "quadrupole_coupling_size_MHz": 5.95, "highest_NQR_line_MHz": 1.74}, "O7": {"Vzz_1e21_V_per_m2": 7.89, "asymmetry": 0.28, "isotope": "17O", "quadrupole_coupling_size_MHz": 4.89, "highest_NQR_line_MHz": 1.44}, "O8": {"Vzz_1e21_V_per_m2": 6.96, "asymmetry": 0.63, "isotope": "17O", "quadrupole_coupling_size_MHz": 4.31, "highest_NQR_line_MHz": 1.21}, "O9": {"Vzz_1e21_V_per_m2": -10.2, "asymmetry": 0.71, "isotope": "17O", "quadrupole_coupling_size_MHz": 6.32, "highest_NQR_line_MHz": 1.75}}}, "structure": {"cell": {"a": 6.317, "b": 11.37, "c": 8.007, "beta": 105.42}, "sites": [["Y", "4e", 0.2533, 0.1798, 0.1395], ["B", "4e", 0.0004, 0.5959, 0.7212], ["B", "4e", 0.2128, 0.0583, 0.4489], ["B", "4e", 0.2651, 0.7481, 0.3291], ["B", "4e", 0.2985, 0.6251, 0.5872], ["B", "4e", 0.3695, 0.0291, 0.7554], ["O", "4e", 0.0642, 0.6151, 0.5613], ["O", "4e", 0.0726, 0.6996, 0.8366], ["O", "4e", 0.0849, 0.0161, 0.2951], ["O", "4e", 0.2404, 0.0978, 0.8286], ["O", "4e", 0.2669, 0.1737, 0.4466], ["O", "4e", 0.2912, 0.5142, 0.0902], ["O", "4e", 0.3556, 0.6554, 0.4297], ["O", "4e", 0.3863, 0.7179, 0.7193], ["O", "4e", 0.4123, 0.5143, 0.6591]], "relaxed_in": "r²SCAN", "starting_structure": "a calculated one from the Materials Project"}, "ground_state": {"method": "r²SCAN", "program": "dft", "energy_above_hull_meV_per_atom": 0, "magnetic_order": "none"}, "notes_on_the_results": {"notes": ["By Löwdin's projections, B2's p orbital along the axis of Vzz holds 0.52 electrons, and the two across it 0.63 each on average; B3's p orbital along the axis of Vzz holds 0.50 electrons, and the two across it 0.62 each on average; B5's p orbital along the axis of Vzz holds 0.46 electrons, and the two across it 0.62 each on average. These counts move charge from anions to cations, so they compare only between sites with like neighbours, and to about 0.03 electron. In our tests an imbalance of under 0.2 electron followed the gradient poorly.", "Where the asymmetry is near 1, Vzz's sign and axis say little."]}, "run_times": {"this_property": ["r²SCAN single point with electric field gradients (60 atoms, 90 k-points): 24 s on 16 vCPUs (AMD EPYC).", "r²SCAN single point (60 atoms, 90 k-points): 44 s on 16 vCPUs (AMD EPYC).", "Together these used 18 vCPU-minutes."]}}